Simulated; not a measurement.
{"material": "V(110) on LaScO₃(100) (orthorhombic perovskite structure)", "family": "metal films on oxides and halides", "design": {"metal": "V(110)", "substrate": "LaScO3(100)"}, "interface": "V(110) on LaScO₃(100) (orthorhombic perovskite structure)", "metal_structure": "bcc", "model": "A clean film on a clean face, at 0 K. It is strained to a common cell with at least six of its atoms to a layer, and never to a smaller one or a multiple of that, even where the two lattices match, so it usually meets the face at many different sites. The work of adhesion is the work to part them, or twice the metal's surface energy if that is less. The contact angle follows from it by the Young–Dupré equation.", "method": "r²SCAN+rVV10 with PAW at 450 eV, in the DFT code. The learned potential PET-MAD searched for the face's reconstruction and the film's placing, and DFT relaxed the lowest that it found, with the ceramic's lower half held and the film's outer layers rigid. There is no dipole correction. Each material's crystal and surface energy, and an insulator's band edges, were calculated once beforehand, and aren't among this design's timed runs.", "check_against_measurements": {"summary": "The work of adhesion was compared with published wetting, mostly read at second hand (Harding 1970, Ogino 1973, Li 1992, Gladkikh 2015, and others). Nearly all is of liquid drops, whose works were divided by 0.78, the median ratio of the liquids' measured tensions to the calculated surface energies. On 46 pairs, changes were 0.73 J/m² off, against 0.84 for predicting none, but changes of substrate alone were no better than predicting none, and Fe, Co and Ni on silica came out about 1 J/m² too low. So the least change is supported only for a change of metal. A single contact angle, fitted to all pairs, does better, at 0.60. Pairs that reacted in the laboratory were left out, though some are allowed here, such as Ti on MgO. The angle was not scored, and the height and the barrier are unchecked. Three pairs that were found later, on Y₂O₃ and BaTiO₃, were missed by 0.4 to 0.6 J/m², and leave those figures nearly as they are. Only 16 of the listed crystals were compared, so the rest are unchecked, as are films of Sb, Bi and compounds.", "properties": {"work of adhesion": {"bar": "missed, with an error in a change of 0.73 J/m² where at most 0.45 was allowed, and 73% of signs right where 80% were needed", "least_change_taken_as_resolved": "0.8 J/m²"}}, "failed": {"a work of adhesion's change between two substrates": "an error in a change of 0.68 J/m², against a bar of 0.45 and 0.60 for predicting no change"}}, "known_limit": "The work to part is the strained film's, while the metal's surface energy is the unstrained one. The contact angle, the cap on the work of adhesion and any interface energy therefore mix the two, and may be biased where the strain changes the film's area by over 5%, as it does in this cell. The size of that bias wasn't calculated.", "caution": "Some of these results are doubtful; see the notes after them.", "work_of_adhesion_J_per_m2": 2.46, "work_to_part_J_per_m2": 2.46, "work_to_part_before_sides_relax_J_per_m2": 3.73, "work_to_part_by_PET_MAD_J_per_m2": 2.29, "given_back_as_sides_relax_J_per_m2": {"film": 0.12, "ceramic": 1.14}, "contact_angle_degrees": 99, "metal_surface_energy_J_per_m2": 2.92, "ceramic_surface_energy_mean_of_both_faces_J_per_m2": 1.45, "first_layer_above_highest_ceramic_atom_angstrom": 1.41, "first_layer_to_nearest_ceramic_atom": {"V–O": {"least_angstrom": 2.02, "mean_angstrom": 2.34, "film_atoms": 8, "film_atoms_near_the_least": 6, "near_means_within_angstrom": 0.35}, "V–La": {"least_angstrom": 3.09, "mean_angstrom": 3.52, "film_atoms": 8, "film_atoms_near_the_least": 5, "near_means_within_angstrom": 0.35}, "V–Sc": {"least_angstrom": 2.84, "mean_angstrom": 3.41, "film_atoms": 8, "film_atoms_near_the_least": 2, "near_means_within_angstrom": 0.35}}, "in_the_top_angstrom_of_a_cell_of_the_bare_face": "4 O, 1 La and 2 Sc", "area_angstrom2": 45.7, "film_principal_strains": [-0.041, -0.0482], "angle_as_laid_between_film_shortest_in_plane_bond_and_face_shortest_repeat_degrees": 54.9, "k_mesh": [5, 3, 1], "electron_barrier_with_HSE06_edges_eV": 1.27, "ceramic_HSE06_gap_on_its_mesh_eV": 5.86, "barrier_range_over_the_middle_atoms_eV": 0.28, "barrier_definition": "The bulk's HSE06 conduction edge, lined up on the electrostatic potential at the slab's middle atoms, less the slab's r²SCAN+rVV10 Fermi level. The range is the span of those atoms' line-ups. That span is between single sites of a thin, relaxed slab, and isn't the mean's error. In 173 test designs the innermost atoms alone moved the mean by at most about 0.25 eV.", "bulk_HSE06_and_r2SCAN_edges_seconds_on_16_CPUs": 309, "crystals": ["LaScO₃ is indexed in Pnma, with a = 5.776 Å, b = 8.071 Å, c = 5.665 Å, as DFT relaxed it. It started from the Crystallography Open Database's entry 1532823, which PET-MAD relaxed first."], "structure_relaxed_by_PET_MAD": {"cell_angstrom": [[0.0, 5.665, 0.0], [-8.071, 0.0, 0.0], [0.0, 0.0, 29.871]], "elements": ["O", "O", "La", "O", "Sc", "Sc", "O", "La", "O", "O", "O", "O", "La", "O", "Sc", "Sc", "O", "La", "O", "O", "O", "O", "La", "O", "Sc", "Sc", "O", "La", "O", "O", "O", "O", "La", "O", "Sc", "Sc", "O", "La", "O", "O", "V", "V", "V", "V", "V", "V", "V", "V", "V", "V", "V", "V", "V", "V", "V", "V", "V", "V", "V", "V", "V", "V", "V", "V", "V", "V", "V", "V", "V", "V", "V", "V"], "positions_angstrom": [[-4.155, 0.891, 5.501], [-7.952, 0.891, 5.5], [-2.018, 0.109, 6.211], [-6.054, 3.338, 6.114], [-7.97, 2.668, 6.434], [-4.138, 2.668, 6.433], [-2.018, 2.457, 6.499], [-6.055, 5.635, 6.536], [-3.653, 4.466, 7.526], [-0.382, 4.466, 7.526], [-4.447, 1.719, 8.154], [-7.659, 1.718, 8.153], [-2.019, 2.933, 8.971], [-6.054, 5.099, 9.076], [-8.049, 5.636, 9.234], [-4.059, 5.636, 9.233], [-2.018, 0.529, 9.326], [-6.054, 2.774, 9.602], [-3.618, 3.99, 10.446], [-0.418, 3.99, 10.446], [-4.42, 1.137, 11.008], [-7.686, 1.135, 11.009], [-2.016, 5.592, 11.846], [-6.054, 3.305, 12.124], [-0.055, 2.824, 12.139], [-3.981, 2.824, 12.142], [-2.019, 2.257, 12.306], [-6.052, 0.041, 12.342], [-3.569, 4.482, 13.42], [-0.463, 4.484, 13.411], [-4.28, 1.702, 13.925], [-7.828, 1.706, 13.922], [-2.014, 2.901, 14.757], [-6.053, 5.273, 14.664], [-0.003, 5.72, 15.115], [-4.031, 5.721, 15.122], [-2.014, 0.553, 15.47], [-6.055, 2.93, 14.909], [-3.82, 3.879, 16.417], [-0.256, 3.883, 16.394], [-8.061, 8.022, 17.725], [-6.033, 6.613, 17.822], [-12.07, 8.014, 17.735], [-10.068, 6.573, 17.464], [-8.054, 5.161, 17.917], [-6.003, 9.47, 17.992], [-12.059, 5.178, 17.933], [-10.063, 9.393, 17.825], [-8.067, 9.425, 20.027], [-6.027, 8.018, 20.016], [-12.052, 9.426, 20.034], [-10.059, 8.012, 19.968], [-8.055, 6.62, 20.01], [-6.024, 5.198, 20.044], [-12.068, 6.623, 20.023], [-10.057, 5.183, 19.997], [-8.044, 8.024, 22.266], [-6.026, 6.608, 22.266], [-12.079, 8.024, 22.266], [-10.062, 6.608, 22.266], [-8.044, 5.191, 22.266], [-6.026, 9.44, 22.266], [-12.079, 5.191, 22.266], [-10.062, 9.44, 22.266], [-8.044, 9.44, 24.37], [-6.026, 8.024, 24.37], [-12.08, 9.44, 24.37], [-10.062, 8.024, 24.37], [-8.044, 6.608, 24.37], [-6.026, 5.191, 24.37], [-12.08, 6.608, 24.37], [-10.062, 5.191, 24.37]]}, "structure_relaxed_by_DFT": {"cell_angstrom": [[0.0, 5.665, 0.0], [-8.071, 0.0, 0.0], [0.0, 0.0, 29.871]], "elements": ["O", "O", "La", "O", "Sc", "Sc", "O", "La", "O", "O", "O", "O", "La", "O", "Sc", "Sc", "O", "La", "O", "O", "O", "O", "La", "O", "Sc", "Sc", "O", "La", "O", "O", "O", "O", "La", "O", "Sc", "Sc", "O", "La", "O", "O", "V", "V", "V", "V", "V", "V", "V", "V", "V", "V", "V", "V", "V", "V", "V", "V", "V", "V", "V", "V", "V", "V", "V", "V", "V", "V", "V", "V", "V", "V", "V", "V"], "positions_angstrom": [[-4.155, 0.891, 5.501], [-7.952, 0.891, 5.5], [-2.018, 0.109, 6.211], [-6.054, 3.338, 6.114], [-7.97, 2.668, 6.434], [-4.138, 2.668, 6.433], [-2.018, 2.457, 6.499], [-6.055, 5.635, 6.536], [-3.653, 4.466, 7.526], [-0.382, 4.466, 7.526], [-4.447, 1.719, 8.154], [-7.659, 1.718, 8.153], [-2.019, 2.933, 8.971], [-6.054, 5.099, 9.076], [-8.049, 5.636, 9.234], [-4.059, 5.636, 9.233], [-2.018, 0.529, 9.326], [-6.054, 2.774, 9.602], [-3.618, 3.99, 10.446], [-0.418, 3.99, 10.446], [-4.424, 1.136, 10.989], [-7.684, 1.136, 10.988], [-2.019, 5.592, 11.86], [-6.054, 3.309, 12.062], [-0.049, 2.818, 12.156], [-3.989, 2.818, 12.158], [-2.019, 2.255, 12.27], [-6.054, 0.032, 12.351], [-3.587, 4.492, 13.379], [-0.449, 4.494, 13.372], [-4.302, 1.707, 13.919], [-7.808, 1.708, 13.914], [-2.019, 2.884, 14.792], [-6.054, 5.247, 14.641], [-0.012, 5.69, 15.087], [-4.028, 5.691, 15.096], [-2.016, 0.509, 15.415], [-6.058, 2.916, 15.014], [-3.783, 3.887, 16.379], [-0.289, 3.892, 16.358], [-8.054, 8.004, 17.748], [-6.029, 6.632, 17.804], [-12.067, 7.998, 17.753], [-10.071, 6.573, 17.451], [-8.018, 5.179, 17.88], [-6.001, 9.465, 17.971], [-12.086, 5.196, 17.893], [-10.058, 9.368, 17.774], [-8.063, 9.419, 20.022], [-6.022, 8.018, 20.009], [-12.047, 9.421, 20.029], [-10.054, 8.012, 19.959], [-8.051, 6.605, 20.005], [-6.021, 5.204, 20.034], [-12.059, 6.607, 20.01], [-10.054, 5.176, 19.957], [-8.037, 8.015, 22.213], [-6.02, 6.599, 22.213], [-12.073, 8.015, 22.213], [-10.055, 6.599, 22.213], [-8.037, 5.182, 22.213], [-6.02, 9.431, 22.213], [-12.073, 5.182, 22.213], [-10.055, 9.431, 22.213], [-8.037, 9.431, 24.317], [-6.02, 8.015, 24.317], [-12.073, 9.431, 24.317], [-10.055, 8.015, 24.317], [-8.037, 6.599, 24.317], [-6.02, 5.182, 24.317], [-12.073, 6.599, 24.317], [-10.055, 5.182, 24.317]]}, "notes_on_the_results": {"warnings": ["The ceramic's top, from which the height is taken, is at its highest O, and 0.46 Å above the bare face's. Of the atoms in its outer 1 Å, 3 of 3 O have risen by 0.11 to 0.46 Å, 2 of 2 Sc have risen by 0.10 to 0.11 Å and 1 of 1 La has sunk by 0.19 Å."]}, "run_times": ["search of a film's placings with PET-MAD (72 atoms): 88 s on 16 vCPUs (AMD EPYC).", "r²SCAN+rVV10 relaxation of a slab, 5 runs (32 to 72 atoms): 45 to 296 s each on 16 vCPUs (AMD EPYC).", "r²SCAN+rVV10 levels of a slab (72 atoms): 63 s on 16 vCPUs (AMD EPYC)."]}